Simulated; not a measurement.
{"formula": "CaMgGe", "space_group": "Pnma", "property": "self-trapping of a carrier as a small polaron", "of": {"carrier": "hole"}, "method": {"name": "r²SCAN supercell at one k-point, searched from several distortions in PBEsol, with the carrier's self-interaction avoided by taking its energy from an orbital of the distorted, neutral cell and its forces from a run with a twentieth of it", "program": "VASP 6.6.1, with our DFT code for the permittivities", "known_error": "In 34 cases in oxides and halides, of which only three were free holes, it agreed with measurement on whether a carrier traps itself."}, "notes": ["A starting distortion around a single atom was calculated for Ge and Ca, and for no other element."], "caution": "The crystal's structure or ground state is in some doubt; see the notes after the results.", "values": {"trapping_energy_eV": 0.0}, "structure": {"cell": {"a": 7.5, "b": 4.439, "c": 8.33}, "sites": [["Ca", "4c", 0.0197, 0.25, 0.1805], ["Mg", "4c", 0.1428, 0.25, 0.5634], ["Ge", "4c", 0.2691, 0.25, 0.8856]], "relaxed_in": "r²SCAN", "starting_structure": "a calculated one from the Materials Project"}, "ground_state": {"method": "r²SCAN", "program": "our DFT code", "energy_above_hull_meV_per_atom": 0, "magnetic_order": "none"}, "notes_on_the_results": {"notes": ["The supercell has 48 atoms, and its images lie 11.2 Å apart. In that cell, at one mean-value k-point, away from Γ, VASP relaxed two starting distortions with PBEsol, in which none bound the hole, and then the likeliest of them with r²SCAN. In r²SCAN, at that k-point, the undistorted cell's highest filled orbital is 74% on Ge and 23% on Ca, counting only what lies within spheres about the atoms.", "No self-trapped hole was found. From the likeliest starting structure it spread too far to count as localised in both functionals, even when the forces that it exerts on the atoms were artificially increased. So the trapping energy is given as 0. A large polaron, wider than the cell, isn't ruled out.", "The remaining notes are on the crystal's structure and ground state.", "Learned potentials relaxed some other structures of this formula and put them higher, and DFT didn't calculate them, so one may still be lower.", "In r²SCAN, a gap as narrow as this crystal's is often half the real one, or less."]}, "run_times": {"this_property": ["Our DFT code, r²SCAN single point (12 atoms, 45 k-points): 7 s on 4 vCPUs (AMD EPYC).", "Our DFT code, r²SCAN DFPT permittivity and Born charges with their ground state (12 atoms, 45 k-points): 3.3 min on 16 vCPUs (AMD EPYC).", "Our DFT code, r²SCAN DFPT Γ-point phonons with their ground state (12 atoms, 45 k-points): 9.2 min on 16 vCPUs (AMD EPYC)."]}}